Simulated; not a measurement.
{"formula": "Cs3KCd2Cl8", "space_group": "P-3m1", "property": "refractive index and optical absorption", "method": {"name": "r²SCAN+rVV10 by independent particles, moved to HSE06's gap, without excitons, local fields, phonons or spin–orbit coupling", "program": "dft", "known_error": "In our tests on 54 crystals with direct gaps over 1.2 eV, it missed the refractive index measured below the gap by 3% on average, while Abbe numbers were about a quarter too high, and absorption near the edge was often only half the measured."}, "notes": ["The onsets rest on HSE06's gap, which is too narrow in such halides, and leave out excitons, which lower a real edge and so take back part of that error. In our tests on five, that gap lay from 1.5 eV under the measured edge of absorption to 0.3 above it.", "The remaining notes are on the crystal's structure and ground state.", "The gap of a halide in r²SCAN+rVV10 is typically 25 to 35% too narrow, by our tests."], "values": {"refractive_index_at_long_wavelengths": 1.62, "electronic_permittivity": 2.63, "refractive_index_at_589_nm": 1.64, "refractive_index_at_589_nm_by_polarisation": {"across c": 1.63, "along c": 1.68}, "birefringence_at_long_wavelengths": 0.046, "birefringence_at_589_nm": 0.05, "abbe_number": 43, "onset_of_direct_absorption_at_1_per_μm_eV": 5.55, "onset_above_band_gap_eV": 0.02, "onset_of_direct_absorption_at_10_per_μm_eV": 6.14, "direct_absorption_at_589_nm_per_μm": 0, "efficiency_of_an_ideal_solar_cell_0.5_μm_thick_by_direct_absorption_percent": 0.0}, "structure": {"cell": {"a": 7.556, "c": 9.859}, "sites": [["Cs", "1a", 0, 0, 0], ["Cs", "2d", "1/3", "2/3", 0.3918], ["K", "1b", 0, 0, 0.5], ["Cd", "2d", "1/3", "2/3", 0.8172], ["Cl", "2d", "1/3", "2/3", 0.0601], ["Cl", "6i", 0.1667, 0.8333, 0.6981]], "relaxed_in": "r²SCAN+rVV10", "starting_structure": "a calculated one from the Alexandria database"}, "ground_state": {"method": "r²SCAN+rVV10", "program": "dft", "energy_above_hull_meV_per_atom": 79, "magnetic_order": "none"}, "notes_on_the_results": {"notes": ["Every transition is moved up by 0.82 eV, which makes the least direct gap 5.53 eV, as in HSE06. That is also its band gap.", "The transition across r²SCAN+rVV10's least direct gap, at Γ, is allowed: its Kane energy 2|p|²/m is 3.43 eV, as a mean over polarisations (5.2 across c and 0.00 along c). That is summed over the 2 transitions within about 0.03 eV of the lowest.", "Some polarisation reaches 1 per μm at 5.53 eV, and at 5.86 eV all of them do, a spread of 0.32 eV. By axis, it is first reached at 5.53 eV across c and 5.86 eV along c.", "Up to 13 eV, the mean ε₂, smoothed by 0.1 eV, has peaks of 1.7 at 6.8 eV, 3.4 at 9.0 eV and 2.1 at 12.6 eV."]}, "run_times": {"this_property": ["HSE06 single point with band energies (14 atoms, 18 k-points, bands at 2 k-points): 30 s on 16 vCPUs (Intel Xeon).", "r²SCAN+rVV10 single point with independent-particle optics (14 atoms, 36 k-points, 150 bands, k·p interpolation between the k-points): 96 s on 4 vCPUs (Intel Xeon).", "r²SCAN+rVV10 single point with independent-particle optics (14 atoms, 36 k-points, 1 k-point for the optics, 45 empty bands): 57 s on 4 vCPUs (Intel Xeon).", "Together these used 18 vCPU-minutes."]}}